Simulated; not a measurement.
{"formula": "ErFeO3", "space_group": "Pnma", "property": "relaxed structure and ground state", "method": {"name": "PBEsol", "program": "our DFT code", "in_general": "The crystal is relaxed with density functional theory in our DFT code, a plane-wave PAW code, using PBEsol, a GGA functional, with spin. DFT starts from a learned potential's guess (PET-MAD or PET-OMat) where that lies near the starting structure, and from the starting structure too where the guess goes far. A few collinear magnetic orders are tried wherever a moment survives, and the relaxation keeps the starting symmetry unless such an order lowers it. All this is at 0 K, for perfectly ordered crystals, without zero-point energy, spin–orbit coupling, a Hubbard U or long-range dispersion forces.", "caveats": ["Holding 4f in the core can leave false steps in formation energy against La and Lu, which keep it in the valence. We haven't measured them in PBEsol. A frozen 4f shell overstates the lanthanides' contraction. In our r²SCAN tests against measured cells, insulators' volumes were typically 2% too large with Pr or Nd and 1 to 2% too small with Dy to Tm, against 0.5% too large with Y, La or Lu.", "Our PAW files hold the 4f electrons of Er in the core, as those of a trivalent ion, so its 4f moments and levels are left out unless a method treats that shell by name."]}, "notes": ["Er is calculated as trivalent, with its 4f electrons held in the core, so their moment and levels are left out. Its PAW file is pslibrary's, regenerated by Quantum ESPRESSO 7.5's atomic code with an added f projector that was set by agreement with VASP.", "Holding 4f in the core can leave false steps in formation energy against La and Lu, which keep it in the valence. We haven't measured them in PBEsol. A frozen 4f shell overstates the lanthanides' contraction. In our r²SCAN tests against measured cells, insulators' volumes were typically 2% too large with Pr or Nd and 1 to 2% too small with Dy to Tm, against 0.5% too large with Y, La or Lu."], "structure": {"cell": {"a": 5.58, "b": 7.47, "c": 5.158}, "sites": [["Er", "4c", 0.077, 0.25, 0.4768], ["Fe", "4a", 0, 0, 0], ["O", "4c", 0.4578, 0.25, 0.6183], ["O", "8d", 0.192, 0.5596, 0.6895]], "relaxed_in": "PBEsol", "starting_structure": "a measured one from the Crystallography Open Database", "before_relaxation": {"space_group": "Pnma", "cell": {"a": 5.582, "b": 7.591, "c": 5.263}, "sites": [["Er", "4c", 0.0691, 0.25, 0.4815], ["Fe", "4a", 0, 0, 0], ["O", "4c", 0.4594, 0.25, 0.6137], ["O", "8d", 0.1941, 0.5573, 0.691]]}}, "values": {"volume_Å3_per_atom": 10.75, "density_g_per_cm3": 8.38, "formation_energy_eV_per_atom": -2.517, "band_gap_eV": 0.33, "least_direct_gap_eV": 0.33, "magnetic_order_without_4f_moments": "antiferromagnetic", "net_spin_moment_without_4f_moments_μB_per_formula_unit": 0.0, "largest_atomic_spin_moment_without_4f_moments_μB": 3.42}, "measured": ["Measured at an unlisted temperature: a = 5.582 Å, b = 7.591 Å and c = 5.263 Å (Marezio et al., Acta Crystallographica B 26, 2008, 1970; COD 2107087). The relaxed volume is 3.6% smaller. In the measured cell, the relaxed fractional coordinates put every atom within 0.06 Å of its measured place."], "notes_on_the_results": {"notes": ["Relaxed ErFeO₃: space group Pnma, 20 atoms in the primitive cell, 10.75 Å³ per atom, 8.38 g/cm³", "Neighbours: Er has 8 O at 2.19 to 2.64 Å [1 more O at 3.14 Å]. Fe has 6 O (4 at 1.98 and 2 at 2.03 Å) [FeO₆ octahedron]. O1 has 2 Fe at 1.98 Å (141° apart) and 2 Er at 2.19 and 2.25 Å. O2 has 2 Fe at 1.98 and 2.03 Å (143° apart) and 3 Er (1 at 2.24, 1 at 2.43 and 1 at 2.64 Å). The shortest Er–Fe distance is 3.01 Å, Er–Er 3.64 Å and Fe–Fe 3.74 Å.", "Formation energy: −2.517 eV per atom, from hcp Er (space group P6_3/mmc), hcp Fe (space group P6_3/mmc, antiferromagnetic in PBEsol, unlike the real metal; PBEsol puts this form 37 meV per atom lower than bcc Fe) and O₂ molecules.", "Magnetism: antiferromagnetic, with no net moment. Spins are opposed in all of the Fe–Fe pairs at 3.74 Å and in all at 3.80 Å. The spins form alternating (110) layers, 2.2 Å apart. The pairs that O bridges at over 140° are Fe–O–Fe at 3.74 Å (141°) and 3.80 Å (143°), all opposed. The moments within atomic spheres, whose radii are about 0.4 of each atom's shortest bond and so grow with it, are Fe ±3.42 μB. Er's 4f moment is left out, since its 4f electrons are held in the core.", "This is the lowest state found from 29 collinear starts. On one structure close to the final one, rougher runs with fewer k-points give the states these energies in meV per Fe, by the share of Fe–Fe pairs that are opposed: this order (all at 3.74 Å and all at 3.80 Å), −164; none at 3.74 Å and all at 3.80 Å, −81; all at 3.74 Å and half at 3.80 Å, −72; all at 3.74 Å and none at 3.80 Å, −32; parallel (2.7 μB on Fe), 0. With each relaxed and with the full k-points, this state lies 37 meV per Fe below parallel spins. The list leaves out further states, from −25 up. In the list, the states at −81, −72, −32 and 0 are metals.", "Band gap (PBEsol): 0.33 eV, direct, at the zone-boundary point k = (0, 0.5, 0.5). Here k is in the reciprocal axes of the conventional cell."]}, "run_times": {"this_calculation": ["The learned potential PET-OMat, first guess at the structure, which DFT may not use (20 atoms): 5 s on 4 vCPUs (AMD EPYC).", "Our DFT code, PBEsol single point, 20 runs (20 atoms): from 10 s (96 k-points, light settings) to 13 min (96 k-points, spin-polarised, light settings) on 4 vCPUs, summing to 24 min.", "Our DFT code, PBEsol single point, 19 runs (spin-polarised): from 11 s to 2.5 min (both of those: 40 atoms, 48 k-points, light settings) on 16 vCPUs, summing to 10 min.", "Our DFT code, PBEsol relaxation, 7 runs (spin-polarised): from 76 s (20 atoms, 180 k-points, 11 steps) to 4.3 min (20 atoms, 180 k-points, 12 steps) on 16 vCPUs, summing to 14 min.", "Our DFT code, PBEsol single point with band energies, 2 runs (20 atoms, 200 k-points, spin-polarised): 23 s (bands at 45 k-points) and 36 s (bands at 208 k-points) on 16 vCPUs (AMD EPYC).", "Together these used 8.4 vCPU-hours."]}}